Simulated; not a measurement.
{"formula": "Nb12Sn3Sb", "space_group": "Pmmm", "property": "relaxed structure and formation energy", "method": {"name": "r²SCAN", "program": "dft", "known_error": "On alloys and other crystals with few anions or none in our tests, it missed measured formation enthalpies by 0.05 eV per atom and volumes by 1.5% on average. Its competing phases and elements may have used any of our builds. Put on one zero, their energies agreed within 0.13 meV per atom in nine of ten, but about one magnetic run in fifty ended in another state."}, "notes": ["A learned potential took the relaxation's first steps, and DFT finished it. No distortion of lower symmetry was looked for, except any that an order of spins or orbitals brings, so the crystal may be unstable against one.", "The values with spin–orbit coupling rest on a further run, with no atom moved. All the others leave it out.", "The hull is built from a list of measured and predicted phases of these elements, in the same method. Most of those were relaxed by a learned potential and then loosely by DFT, which in a few left the potential's cell as it was.", "In our tests the cohesive energies of 22 transition metals missed by 0.4 eV per atom on average, and a compound carries its elements' errors in proportion.", "The states at the Fermi level are averaged over about 0.1 eV.", "A label such as Nb1 counts that element's sites, in the structure's order.", "The formation energy is relative to bcc Nb, grey Sn and rhombohedral Sb.", "Our list of phases has no other structure of this formula, so none was compared.", "The relaxed crystal is itself among the listed phases, one from the Materials Project.", "r²SCAN puts grey tin, the reference for Sn, about 0.1 eV per atom too far below white tin, the metal (against the real difference in Mehl et al., arXiv:2010.07168). So a metal's formation energy can be about 0.1 eV too high for each Sn atom, as our fit to measured intermetallics also finds, with a wide scatter. That changes its energy above the hull only where elemental Sn is a competing phase."], "structure": {"cell": {"a": 5.296, "b": 5.288, "c": 10.623}, "sites": [["Nb", "2m", 0, 0.2502, 0], ["Nb", "2n", 0, 0.2516, 0.5], ["Nb", "2s", 0.5, 0, 0.1244], ["Nb", "2s", 0.5, 0, 0.3759], ["Nb", "4x", 0.2538, 0.5, 0.251], ["Sn", "1f", 0.5, 0.5, 0], ["Sn", "2q", 0, 0, 0.25], ["Sb", "1h", 0.5, 0.5, 0.5]], "relaxed_in": "r²SCAN", "before_relaxation": {"source": "a calculated one from the Materials Project", "space_group": "Pmmm", "cell": {"a": 5.313, "b": 5.322, "c": 10.645}, "sites": [["Nb", "2m", 0, 0.2505, 0], ["Nb", "2n", 0, 0.2526, 0.5], ["Nb", "2s", 0.5, 0, 0.1234], ["Nb", "2s", 0.5, 0, 0.3766], ["Nb", "4x", 0.2519, 0.5, 0.251], ["Sn", "1f", 0.5, 0.5, 0], ["Sn", "2q", 0, 0, 0.25], ["Sb", "1h", 0.5, 0.5, 0.5]]}}, "values": {"formation_energy_eV_per_atom": -0.26, "energy_above_hull_meV_per_atom": 1, "cohesive_energy_eV_per_atom": 5.85, "band_gap_eV": 0.0, "states_at_fermi_level_per_eV_per_atom": 1.43, "unenhanced_sommerfeld_coefficient_mJ_per_K2_per_mol_of_atoms": 3.38, "density_g_per_cm3": 8.89, "volume_Å3_per_atom": 18.59, "magnetic_order": "none", "formation_energy_with_spin_orbit_eV_per_atom": -0.261, "band_gap_with_spin_orbit_eV": 0.0, "states_at_fermi_level_with_spin_orbit_per_eV_per_atom": 1.43, "dimensions_of_bonding": 3, "is_polar": false, "nearest_neighbours_Å": {"Nb–Nb": 2.61, "Nb–Sb": 2.95, "Nb–Sn": 2.96}, "neighbours": {"Nb1 and Nb3": "10 Nb (2 at 2.64 to 2.67 and 8 at 3.24 to 3.27 Å) and 4 Sn at 2.96 to 2.97 Å", "Nb2 and Nb4": "10 Nb (2 at 2.63 to 2.67 and 8 at 3.23 to 3.24 Å), 2 Sb at 2.95 to 2.96 Å and 2 Sn at 2.97 Å", "Nb5": "10 Nb (2 at 2.61 to 2.69 and 8 at 3.23 to 3.27 Å), 1 Sb at 2.95 Å and 3 Sn at 2.97 Å", "Sn1 and Sn2": "12 Nb at 2.96 to 2.97 Å [icosahedron]", "Sb": "12 Nb (8 at 2.95 and 4 at 2.96 Å) [icosahedron]"}, "lowest_mixture_of_other_formulas": [{"formula": "Nb3Sn", "space_group": "Pm-3n", "share_of_atoms": 0.5, "formation_energy_eV_per_atom": -0.226, "structure_is_from": "the Materials Project"}, {"formula": "Nb6SnSb", "space_group": "Pm-3", "share_of_atoms": 0.5, "formation_energy_eV_per_atom": -0.297, "structure_is_from": "OQMD"}], "energy_above_that_mixture_meV_per_atom": 1}, "notes_on_the_results": {"notes": ["No lower state came from starting with parallel or opposed spins. The relaxation ended with a net 0.44 μB in its cell of 16 atoms, which counts as only a trace, so the final run had no spin."]}, "run_times": {"relaxation_and_ground_state": ["The learned potential PET-MAD, first guess at the structure, which DFT may not use (16 atoms): 12 s on 4 vCPUs (AMD EPYC).", "r²SCAN single point, 15 runs (16 atoms): from 17 s (144 k-points, light settings) to 2.4 min (144 k-points, spin-polarised, light settings) on 4 vCPUs, summing to 14 min.", "r²SCAN relaxation (16 atoms, 144 k-points, spin-polarised, 6 steps): 1.9 min on 4 vCPUs (Intel Xeon 6975P-C).", "r²SCAN single point with band energies (16 atoms, 144 k-points, bands at 162 k-points): 39 s on 4 vCPUs (AMD EPYC 9R45).", "r²SCAN single point with density of states (16 atoms, 64 k-points, 512-point k-mesh for the density of states): 28 s on 4 vCPUs (AMD EPYC 9R45).", "r²SCAN+SOC single point with density of states (16 atoms, 64 k-points, 512-point k-mesh for the density of states): 58 s on 16 vCPUs (AMD EPYC).", "Together these used 83 vCPU-minutes."]}}